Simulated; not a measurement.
{"formula": "Rb3SbCl6", "space_group": "P2_1/c", "property": "relaxed structure and formation energy", "method": {"name": "r²SCAN+rVV10", "program": "dft"}, "notes": ["A learned potential took the relaxation's first steps, and DFT finished it. No distortion of lower symmetry was looked for, except any that an order of spins or orbitals brings, so the crystal may be unstable against one.", "The values with spin–orbit coupling rest on a further run, with no atom moved. All the others leave it out.", "The hull is built from a list of measured and predicted phases of these elements, in the same method. Most of those were relaxed by a learned potential and then loosely by DFT, which in a few left the potential's cell as it was.", "A label such as Rb1 counts that element's sites, in the structure's order.", "The formation energy is relative to bcc Rb, rhombohedral Sb and Cl₂ molecules.", "The gap of a halide in r²SCAN+rVV10 is typically 25 to 35% too narrow, by our tests.", "With spin–orbit coupling a gap in r²SCAN+rVV10 is usually too narrow, so it needn't be nearer the real one than the gap without."], "structure": {"cell": {"a": 7.469, "b": 8.212, "c": 12.934, "beta": 123.26}, "sites": [["Rb", "2a", 0, 0, 0], ["Rb", "4e", 0.2128, 0.0837, 0.747], ["Sb", "2d", 0.5, 0, 0.5], ["Cl", "4e", 0.1559, 0.168, 0.4486], ["Cl", "4e", 0.2733, 0.7237, 0.4297], ["Cl", "4e", 0.3999, 0.0517, 0.2719]], "relaxed_in": "r²SCAN+rVV10", "before_relaxation": {"source": "a calculated one from the Alexandria database", "space_group": "P2_1/c", "cell": {"a": 7.816, "b": 8.251, "c": 13.614, "beta": 124.8}, "sites": [["Rb", "2a", 0, 0, 0], ["Rb", "4e", 0.2214, 0.069, 0.7467], ["Sb", "2d", 0.5, 0, 0.5], ["Cl", "4e", 0.1698, 0.1781, 0.4455], ["Cl", "4e", 0.2618, 0.7311, 0.4285], ["Cl", "4e", 0.3977, 0.051, 0.2778]]}}, "values": {"formation_energy_eV_per_atom": -1.836, "energy_above_hull_meV_per_atom": 22, "cohesive_energy_eV_per_atom": 3.15, "band_gap_eV": 3.79, "gap_is_direct": false, "least_direct_gap_eV": 3.84, "density_g_per_cm3": 2.96, "volume_Å3_per_atom": 33.17, "magnetic_order": "none", "formation_energy_with_spin_orbit_eV_per_atom": -1.832, "band_gap_with_spin_orbit_eV": 3.55, "least_direct_gap_with_spin_orbit_eV": 3.59, "dimensions_of_bonding": 3, "is_polar": false, "nearest_neighbours_Å": {"Sb–Cl": 2.65, "Rb–Cl": 3.15}, "neighbours": {"Rb1": "6 Cl (2 at 3.15, 2 at 3.17 and 2 at 3.23 Å) [RbCl₆ octahedron, angles 83 to 97°]", "Rb2": "8 Cl at 3.23 to 3.99 Å [1 more Cl at 4.58 Å]", "Sb": "6 Cl (2 at 2.65, 2 at 2.66 and 2 at 2.67 Å) [SbCl₆ octahedron]", "Cl1": "1 Sb at 2.66 Å and 4 Rb at 3.17 to 3.71 Å", "Cl2": "1 Sb at 2.67 Å and 4 Rb (3 at 3.23 to 3.44 and 1 at 3.99 Å)", "Cl3": "1 Sb at 2.65 Å and 3 Rb (1 at 3.15, 1 at 3.23 and 1 at 3.24 Å)"}, "lowest_mixture_of_other_formulas": [{"formula": "Rb2SbCl5", "space_group": "P2_1/c", "share_of_atoms": 0.8, "formation_energy_eV_per_atom": -1.751, "structure_is_by_analogy": true}, {"formula": "RbCl", "space_group": "Pm-3m", "share_of_atoms": 0.2, "formation_energy_eV_per_atom": -2.282, "structure_is_from": "the Materials Project"}], "energy_above_that_mixture_meV_per_atom": 21}, "notes_on_the_results": {"notes": ["The crystal lies 22 meV per atom above another structure of this formula, one built by analogy with a form of Rb₃SmCl₆, in space group C2/c. That structure has a formation energy of −1.858 eV per atom and 31.8 Å³ per atom, and is listed with 40 atoms in its primitive cell. On its own mesh of k-points, that structure's gap is 3.5 eV in r²SCAN+rVV10.", "The RbCl in the mixture lies 5 meV per atom below its usual form, which is in space group Fm-3m (COD 9009736).", "No moments survive from a start with parallel spins.", "The band gap is indirect, from the zone-boundary point k = (0, 0.5, 0.5) to the zone-boundary point k = (0.5, 0, 0). The least direct gap lies at the zone-boundary point k = (0.5, 0, 0). Here k is in the reciprocal axes of the conventional cell."], "on_the_method": {"known_error": "On compounds with a large volume per atom in our tests, it missed measured formation enthalpies by 0.06 eV per atom and volumes by 1.7% on average. Its competing phases and elements may have used any of our builds. Put on one zero, their energies agreed within 0.13 meV per atom in nine of ten, but about one magnetic run in fifty ended in another state."}}, "run_times": {"relaxation_and_ground_state": ["The learned potential PET-MAD, first guess at the structure, which DFT may not use (20 atoms): 13 s on 4 vCPUs (Intel Xeon).", "r²SCAN+rVV10 single point, 2 runs (20 atoms): 8 s (18 k-points, spin-polarised) and 11 s (60 k-points) on 16 vCPUs (Intel Xeon).", "r²SCAN+rVV10 single point (20 atoms, 12 k-points): 16 s on 4 vCPUs (Intel Xeon).", "r²SCAN+rVV10 relaxation (20 atoms, 18 k-points, 5 steps): 11 s on 16 vCPUs (Intel Xeon).", "r²SCAN+rVV10 single point with band energies, 2 runs (20 atoms, 18 k-points): 12 s (bands at 33 k-points) and 17 s (bands at 70 k-points) on 16 vCPUs (Intel Xeon).", "r²SCAN+rVV10+SOC single point with band energies, 2 runs (20 atoms, 12 k-points): 17 s (bands at 12 k-points) and 21 s (with a search for the band edges over many further k-points) on 16 vCPUs (Intel Xeon).", "Together these used 28 vCPU-minutes."]}}